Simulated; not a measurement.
{"formula": "Tm5Ir3", "space_group": "P4/ncc", "property": "electric field gradients and quadrupole couplings", "method": {"name": "r²SCAN", "program": "our DFT code", "known_error": "These runs use's own PAW data, which differ from the ground state's."}, "notes": ["The gradients are for atoms at rest. Vzz is the tensor's principal value of largest size. A coupling is the size of eQVzz/h, for the isotope's tabulated quadrupole moment Q (Stone, IAEA, INDC(NDS)-0833, 2021). A site's number counts its element's sites in the structure's order.", "Spin–orbit coupling is left out, which can move the gradients at and beside Ir. In our tests it moved some heavy elements' by next to nothing, and Bi's in Bi₂Se₃ by over half.", "In our tests on five metals of lanthanides with 4f in the core, each relaxed in both codes, our DFT code's and VASP's gradients at atoms other than the lanthanide and Pt differed by up to a quarter, and small ones and their asymmetries by more.", "Any hyperfine field from the 4f moments of Tm is left out.", "The remaining notes are on the crystal's structure and ground state.", "Tm is calculated as trivalent, with its 4f electrons held in the core, so their moment and levels are left out. Its PAW file is pslibrary's, regenerated with an added f projector that was set by agreement with VASP.", "The ground state's values with spin–orbit coupling are our DFT code's without it, plus the changes that VASP finds in r²SCAN, since our DFT code can't add it with our PAW files that hold 4f electrons in the core."], "caution": "Some of these results are doubtful; see the notes after them.", "values": {"sites": {"Tm1": {"Vzz_1e21_V_per_m2": null}, "Tm2": {"Vzz_1e21_V_per_m2": null}, "Ir1": {"Vzz_1e21_V_per_m2": -26.1, "asymmetry": 0.0, "Vzz_axis": "along c (towards a neighbouring Ir)", "isotope": "191Ir", "quadrupole_coupling_size_MHz": 515, "highest_NQR_line_MHz": 258}, "Ir2": {"Vzz_1e21_V_per_m2": -18.4, "asymmetry": 0.33, "Vzz_axis": "at 70° to its shortest bond (to Tm)", "isotope": "191Ir", "quadrupole_coupling_size_MHz": 364, "highest_NQR_line_MHz": 185}}}, "structure": {"origin_choice": 2, "cell": {"a": 10.653, "c": 6.265}, "sites": [["Tm", "4b", 0.75, 0.25, 0], ["Tm", "16g", 0.0416, 0.162, 0.1177], ["Ir", "4c", 0.25, 0.25, 0.3704], ["Ir", "8f", 0.0967, 0.9033, 0.25]], "relaxed_in": "r²SCAN", "starting_structure": "a calculated one from the Materials Project"}, "ground_state": {"method": "r²SCAN", "program": "our DFT code", "energy_above_hull_meV_per_atom": null, "magnetic_order_without_4f_moments": "none"}, "notes_on_the_results": {"notes": ["In 10²¹ V/m², Vzz comes out as +5.58 (asymmetry 0.00) at Tm1 and +7.48 (asymmetry 0.67) at Tm2. That isn't given as a value, since the 4f electrons are frozen as a round shell, which leaves out their own gradient.", "By Löwdin's projections in our DFT code, Ir1's d orbitals hold 8.15 electrons, and dxy + dx²−y² − (dxz + dyz)/2 − dz² is +0.12, with z along the axis of Vzz; Ir2's d orbitals hold 8.19 electrons, and dxy + dx²−y² − (dxz + dyz)/2 − dz² is 0.00, with z along the axis of Vzz. These counts move charge from anions to cations, so they compare only between sites with like neighbours, and to about 0.03 electron. A positive imbalance makes Vzz more positive, but uneven p orbitals, which aren't counted, often outweigh it.", "The gradient at Ir1 and Ir2 is less sure than the known error says.", "The remaining notes are on the crystal's structure and ground state.", "Learned potentials relaxed some other structures of this formula and put them higher, and DFT didn't calculate them, so one may still be lower.", "We don't give the energy above the hull, which is in doubt."]}, "run_times": {"this_property": ["Our DFT code, r²SCAN single point with electric field gradients (32 atoms, 144 k-points): 5.6 min on 4 vCPUs (Intel Xeon).", "Our DFT code, r²SCAN single point with electric field gradients on a coarser k-mesh as a check (32 atoms, 72 k-points): 66 s on 4 vCPUs (Intel Xeon).", "Our DFT code, r²SCAN single point (32 atoms, 128 k-points): 48 s on 16 vCPUs (AMD EPYC).", "Together these used 40 vCPU-minutes."]}}